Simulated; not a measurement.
{"formula": "Ca2Nb2O7", "space_group": "Fd-3m", "property": "Seebeck coefficient against doping and temperature", "of": {"carriers": "electrons"}, "method": {"name": "Boltzmann equation at a constant relaxation time, on HSE06's bands with spin–orbit coupling, as our own script fitted them to its levels and r²SCAN's", "program": "The DFT code and BoltzTraP2 26.3.1"}, "notes": ["BoltzTraP2 interpolated the bands from 27 k-points that symmetry leaves distinct, and misses further points near the edges by about 2 meV.", "Each mass is that of one parabolic band with as many electrons and the same conductivity or Seebeck coefficient.", "While one sign of carrier conducts, the coefficient depends on how the relaxation time changes with energy, and not on its length. The second set of values has scattering in proportion to the density of states, which in doped crystals missed measurements by more, nearly always falling short, and sometimes had the wrong sign.", "The highest power factor is sought among the dopings of 10¹⁷ to 10²¹ per cm³ that give the coefficient the carriers' own sign, and leave the Fermi level within 0.5 eV of the gap.", "Doping only moves the Fermi level in the static crystal's bands, which is crude at 10²¹ per cm³. Phonon drag and polarons are left out, and whether the crystal can be so doped or so heated isn't calculated.", "The remaining notes are on the crystal's structure and ground state.", "A real form can lie above another if it is made at high pressure or temperature. DFT can also misrank two forms, as r²SCAN puts rutile above anatase, and hcp Co above bcc.", "The gap in r²SCAN is typically 20 to 30% too narrow, by our tests."], "caution": "Some of these results are doubtful; see the notes after them.", "values": {"net_doping_per_cm3": [1e+18, 1e+19, 1e+20, 1e+21], "seebeck_coefficient_microvolt_per_K": {"300 K": [-505, -309, -136, -51], "600 K": [-616, -419, -232, -102], "900 K": [-702, -504, -311, -151]}, "seebeck_coefficient_with_scattering_by_density_of_states_microvolt_per_K": {"300 K": [-444, -250, -82, 25], "600 K": [-539, -342, -153, -1], "900 K": [-612, -414, -219, -46]}, "conductivity_over_relaxation_time_1e18_per_ohm_m_s": {"300 K": [0.037, 0.36, 3.3, 20], "600 K": [0.027, 0.27, 2.5, 16], "900 K": [0.017, 0.17, 1.7, 12]}, "fermi_level_above_the_conduction_band_bottom_eV": {"300 K": [-0.09, -0.02, 0.06, 0.22], "600 K": [-0.24, -0.12, 0.01, 0.18], "900 K": [-0.44, -0.27, -0.08, 0.12]}, "conductivity_mass_in_electron_masses": {"300 K": [0.77, 0.78, 0.85, 1.4], "600 K": [1.0, 1.0, 1.1, 1.8], "900 K": [1.6, 1.6, 1.7, 2.4]}, "seebeck_mass_in_electron_masses": {"300 K": [1.1, 1.1, 1.1, 1.7], "600 K": [1.3, 1.3, 1.4, 1.8], "900 K": [1.7, 1.7, 1.7, 2.0]}, "highest_power_factor_over_relaxation_time_1e10_W_per_m_K2_s": {"300 K": 6.1, "600 K": 17, "900 K": 27}, "doping_at_that_power_factor_per_cm3": {"300 K": 1e+20, "600 K": 5e+20, "900 K": 9e+20}, "seebeck_coefficient_at_that_power_factor_microvolt_per_K": {"300 K": -136, "600 K": -133, "900 K": -157}, "gap_of_these_bands_eV": 2.92}, "structure": {"origin_choice": 2, "cell": {"a": 10.435}, "sites": [["Ca", "16c", 0, 0, 0], ["Nb", "16d", 0.5, 0.5, 0.5], ["O", "8a", 0.125, 0.125, 0.125], ["O", "48f", 0.4325, 0.125, 0.125]], "relaxed_in": "r²SCAN", "starting_structure": "a calculated one from the Materials Project"}, "ground_state": {"method": "r²SCAN", "program": "dft", "energy_above_hull_meV_per_atom": 40, "magnetic_order": "none"}, "notes_on_the_results": {"notes": ["The bands are r²SCAN's, corrected by a fit to HSE06's own levels at 29 k-points. Near the edges the fit misses a point that is left out of it by about 1 meV, on average.", "The bands have a gap of 2.92 eV, against a gap of 1.97 eV in r²SCAN with spin–orbit coupling.", "Within 0.3 eV of their bottom, the conduction bands have minima at Γ (one valley, shared by 2 bands) and at Γ (one valley, 0.26 eV higher).", "The remaining notes are on the crystal's structure and ground state.", "The crystal lies 40 meV per atom above another structure of this formula, in space group Pna2_1."], "on_the_method": {"known_error": "In our only tests with gaps over 1 eV in r²SCAN, on three oxides and TiCoSb, whose gaps reach 2.2 eV, it fell short of all 14 measured coefficients, typically by a third."}}, "run_times": {"this_property": ["r²SCAN+SOC single point with band energies, 4 runs (22 atoms, 3×3×3 k-mesh): from 9 s (bands at 7 k-points) to 33 s (bands at 34 k-points) on 16 vCPUs (AMD EPYC), summing to 62 s.", "Gaussian-process model of a hybrid's correction to the bands, 3 runs: 1 s each on 4 vCPUs, summing to 3 s.", "HSE06+SOC single point with band energies, 3 runs (22 atoms, 16 k-points, light settings): from 67 s (bands at 8 k-points) to 73 s (bands at 9 k-points) on 32 vCPUs (AMD EPYC), summing to 3.5 min.", "BoltzTraP2, band interpolation and Boltzmann transport (22 atoms, 14 bands, 27 irreducible k-points): 4 s on 4 vCPUs (AMD EPYC).", "BoltzTraP2, band interpolation and search for valleys (22 atoms, 14 bands, 27 irreducible k-points): 2 s on 4 vCPUs (AMD EPYC).", "Together these used 2.2 vCPU-hours."]}}